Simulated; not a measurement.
{"formula": "BiGa2S4", "space_group": "P4/nnc", "property": "point defect", "of": {"defect": "Br on S's site"}, "method": {"name": "r²SCAN supercell at one k-point, searched from several starting structures in PBEsol, corrected for its size, and set against HSE06's band edges", "program": "VASP 6.6.1, with our DFT code for the band edges and the permittivity, and pydefect 0.10.1 for the correction"}, "notes": ["Charges from +1 to −3 were calculated, in a supercell of 56 atoms whose images lie 10.7 Å apart. There, at one mean-value k-point, away from Γ, VASP relaxed 18 defect structures with PBEsol, and then, with r²SCAN, the best at each charge that the defect held. A relaxation stops, often at its first step in the second functional, once it is predicted to gain under 4 meV more in the first or 8 meV in the second, and that gain is counted. One that runs out of steps may have up to 50 meV left. The size correction (after Kumagai and Oba) uses a static permittivity of 9.1 to 17.3 by axis.", "Only the nearest neighbours are listed, so longer bonds may be left out. In such a compound of Bi, HSE06's gap may be too wide as well as too narrow, and the levels' depths err with it. The edges' error also passes into the formation energies of charged states, and of those with a shallow or localised carrier.", "The remaining notes are on the crystal's structure and ground state.", "Without spin–orbit coupling, the gap in r²SCAN of a compound of Pb, Bi or Po can be far wider than the real one, as it is in PbTe and Bi₂Te₃.", "With spin–orbit coupling a gap in r²SCAN is usually too narrow, so it needn't be nearer the real one than the gap without."], "caution": "Some of these results are doubtful; see the notes after them.", "values": {"host_band_gap_eV": 3.3, "stable_charges": [1, -1], "further_charges_may_be_stable": true, "transition_levels": [{"charges": "+1/-1", "above_valence_band_eV": 2.27, "below_conduction_band_eV": 1.02}], "formation_energy_with_fermi_level_at_valence_band_top_eV": {"+1": -1.05, "-1": 3.5}, "formation_energy_with_fermi_level_in_mid_gap_eV": 0.6, "growth_for_these_energies": {"favours_the_defect": "most", "chemical_potentials_from_elements_at_0_K_eV": {"Br": -1.12, "S": -0.95}, "in_equilibrium_with": ["elemental Bi", "solid Ga₂S₃ from the Materials Project", "solid BiBr₃ from the Materials Project"]}}, "structure": {"origin_choice": 2, "cell": {"a": 7.594, "c": 12.113}, "sites": [["Bi", "4e", 0.25, 0.25, 0.1201], ["Ga", "4c", 0.25, 0.75, 0.75], ["Ga", "4d", 0.25, 0.75, 0], ["S", "16k", 0.0891, 0.5903, 0.6252]], "relaxed_in": "r²SCAN", "starting_structure": "a calculated one from the Materials Project"}, "ground_state": {"method": "r²SCAN", "program": "our DFT code", "energy_above_hull_meV_per_atom": 0, "magnetic_order": "none"}, "notes_on_the_results": {"notes": ["Aligned by the mean electrostatic potential, HSE06's valence-band top lies 0.26 eV below r²SCAN's, and its conduction-band bottom 0.16 eV above r²SCAN's, whose gap is 2.88 eV with the supercell's settings. These values leave out spin–orbit coupling, which narrows the ground state's gap by 0.84 eV. Unless it is said below, a deep level stays put while those edges move, so its depth changes by that edge's shift.", "The level (+1/−1) takes more than one electron at once (negative U), and there the charge 0 lies 0.14 eV higher with its electron self-trapped (and its self-interaction taken out).", "At a charge of +1, it has 2 Ga at 2.51 to 2.54 Å, where S had 2 Ga at 2.29 Å. At a charge of −1, it has 1 Ga at 2.45 Å, where S had 2 Ga at 2.29 Å (of which 1 Ga is now 3.08 Å away), and lies 1.1 Å off the site, and one Bi atom has moved 0.8 Å towards the defect's site. At a charge of −3, it has 2 Bi at 2.96 to 3.28 Å, 4 S at 3.20 to 3.55 Å and 3 Ga at 3.21 to 3.60 Å, where S had 2 Ga at 2.29 Å, 1 Bi at 2.85 Å and 2 S at 3.59 Å, and lies 1.6 Å off the site, and one Bi atom has moved 1.3 Å towards the defect's site.", "The following capture's numbers are only for information, and aren't settled, since one of its two states is never stable. At a charge of 0 the defect can capture a hole from the valence-band top, which frees 2.41 eV. The atoms then move, by 5.5 amu^½ Å in mass-weighted distance, and give 0.86 eV to phonons, so the emission peaks at 1.55 eV. Of that relaxation, 0.16 eV is the correction for the cell's size, mostly for the ions' polarisation beyond it. The motion and its forces are only those within the cell. By the forces that set off that motion, the phonons' mean energy is 21 meV, and so the Huang–Rhys factor is 42. That makes the band 0.31 eV wide at half its height in the cold, and 0.51 eV at 300 K. The two states' parabolas cross 0.70 eV up, which is the classical barrier to capture without light. Any error in HSE06's gap passes into these energies. This capture is at the level (+1/0), 2.41 eV above the valence-band top and 0.89 eV below the conduction-band bottom. That isn't among the levels above, since the state at a charge of 0 misses being stable by 0.14 eV where it comes nearest. In that state the electron traps itself. 64% of its orbital is on one Bi, with 15% on one S and 7% on one Br nearby. The Bi's 3 bonds to S, of 2.67 to 2.85 Å, lengthen by between 0.01 and 0.49 Å, its bond to Bi, of 3.15 Å, shortens by 0.09 Å, and its bond to Br, of 3.21 Å, lengthens by 0.25 Å.", "At a charge of −3, but for the move of the conduction-band bottom to HSE06's, electrons are bound hardly more deeply than in the perfect crystal, if at all, and may lie on the host. So that charge isn't counted. Whether a charge more negative than −1 is stable isn't known, since that turns on an energy that this method can't give.", "These numbers aren't settled, and are only for information. With the Fermi level at the valence-band top, the formation energy came out at 6.39 eV at a charge of −2 and 8.98 eV at −3. Counted from the valence-band top, the runs put the level (−1/−3) at 2.74 eV.", "With the Fermi level at the valence-band top, the formation energy is 1.36 eV at a charge of 0. By these runs that charge is never stable.", "Br₂ is taken as no richer than at 1000 K and 1 bar, and all else is at 0 K. With the Fermi level less than 1.05 eV above the valence-band top its energy is below zero, so it would form until it had pushed the Fermi level back."], "on_the_method": {"known_error": "Twenty donors' levels were 0.15 eV from measured ones on average, but the seven deeper than 0.1 eV were 0.4 off and the worst 1.4; formation energies were 0.5 eV off for Schottky and Frenkel pairs, nearly all in halides, and a like calculation of neutral oxygen vacancies was 0.8 eV off."}}, "run_times": {"this_property": ["Our DFT code, r²SCAN single point (28 atoms, 18 k-points): 13 s on 4 vCPUs (Intel Xeon 6975P-C).", "Our DFT code, HSE06 single point with band energies (28 atoms, 18 k-points, bands at 4 k-points): 2.9 min on 32 vCPUs (AMD EPYC).", "Our DFT code, r²SCAN single point with band energies (28 atoms, 32 k-points, bands at 4 k-points): 20 s on 4 vCPUs (Intel Xeon 6975P-C).", "Our DFT code, r²SCAN DFPT Γ-point phonons, permittivity and Born charges with their ground state (28 atoms, 18 k-points, further k-points of its own for the field's response): 98 s on 16 vCPUs (AMD EPYC).", "pydefect, finite-size charge corrections, 38 runs: 2 to 5 s each on 4 vCPUs, summing to 1.8 min.", "Its runs, timed or not, include those on the perfect crystal, and any on an element, but not those behind its hull of competing phases."]}}